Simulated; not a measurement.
{"formula": "BaPdGaGe2", "space_group": "I-4m2", "property": "orbital make-up of the electronic states", "method": {"name": "r²SCAN, with Löwdin's projections of the states", "program": "our DFT code", "known_error": "In our tests on 61 crystals, our DFT code and VASP agreed within 0.05 eV on a centre and 1 point on a share nine times in ten, but another choice of orbitals often changes a share by 10 to 60% of itself, and typically moves a centre by 0.1 eV, or by 0.3 for an early metal's d and 0.7 for a metal's p."}, "notes": ["Our DFT code projects the states on free atoms' orbitals, made orthogonal by Löwdin's method, and our own script averages over energy, so counts and shares are approximate.", "A shell's centre is the mean energy of the middle 80% of its filled states, over all its element's atoms, and its marks are the means around their 10% and 90% points. Its count includes its share of the bonds, so a formally empty shell has one too.", "Energies are from the Fermi level, and states are counted down to −12 eV, or −17 for Ba 5p, Ga 4s, Ga 4p, Ge 4s and Ge 4p. A shell may have gaps between its marks, so its centre is a mean and needn't be a level. Weight in a distant band can pull a mark far out, and the centre too.", "Densities of states are of both spins, and are converged to about 5%, except beside narrow peaks and in dips. Those at the Fermi level are averaged over about 0.1 eV, so beside a steep edge they take in its tail.", "The rest of the states lies in shells that aren't named, such as most elements' outer s, or in no orbital, as between the atoms. Most metals' empty p shells aren't projected on, so their neighbours' counts and shares take in part of that weight.", "The empty d shell of Ba is projected on for the shares, and not for the counts.", "The d shell of Ba is wide enough to take in part of the neighbours' states, so its weight at the Fermi level can be too high.", "These states are calculated without spin–orbit coupling, which would split Ba 5p."], "structure": {"cell": {"a": 4.45, "c": 10.941}, "sites": [["Ba", "2a", 0, 0, 0], ["Pd", "2c", 0, 0.5, 0.25], ["Ga", "2d", 0, 0.5, 0.75], ["Ge", "4e", 0, 0, 0.3745]], "relaxed_in": "r²SCAN", "starting_structure": "a calculated one from the Alexandria database"}, "values": {"filled_shells": {"Ba 5p": {"electrons_per_atom": 5.9, "centre_eV": -13.44, "lower_mark_eV": -13.7, "upper_mark_eV": -11.9}, "Pd 4d": {"electrons_per_atom": 9.4, "centre_eV": -3.05, "lower_mark_eV": -4.3, "upper_mark_eV": -1.5}, "Ga 4s": {"electrons_per_atom": 1.2, "centre_eV": -6.68, "lower_mark_eV": -10.3, "upper_mark_eV": -1.7}, "Ga 4p": {"electrons_per_atom": 2.2, "centre_eV": -4.26, "lower_mark_eV": -10.1, "upper_mark_eV": -1.0}, "Ge 4s": {"electrons_per_atom": 1.4, "centre_eV": -8.6, "lower_mark_eV": -10.7, "upper_mark_eV": -3.0}, "Ge 4p": {"electrons_per_atom": 3.0, "centre_eV": -3.01, "lower_mark_eV": -7.4, "upper_mark_eV": -0.6}}, "states_at_the_fermi_level_per_eV_per_atom": 0.3, "mean_states_per_eV_per_atom_in_ranges_from_the_fermi_level": {"−1.5 to 0 eV": 0.47, "−0.3 to 0 eV": 0.38, "0 to 0.3 eV": 0.23, "0 to 1.5 eV": 0.38}, "shares_at_the_fermi_level_percent": {"Ge 4p": 40, "Ba 5d": 23, "Pd 4d": 15, "Ga 4p": 9, "Ge 4s": 4, "Ga 4s": 4, "the rest": 6}, "states_at_the_fermi_level_per_eV_per_atom_of_its_element": {"Ba 5d": 0.34, "Pd 4d": 0.23, "Ga 4s": 0.053, "Ga 4p": 0.13, "Ge 4s": 0.033, "Ge 4p": 0.3}}, "ground_state": {"method": "r²SCAN", "program": "our DFT code", "energy_above_hull_meV_per_atom": 76, "magnetic_order": "none"}, "notes_on_the_results": {"notes": ["Within 1.5 eV of the Fermi level the density of states, per eV and atom and averaged over about 0.1 eV, is highest (0.83) at −0.90 eV. It stays above half of that from −1.18 to −0.63 eV. Within 1.5 eV of the Fermi level it is lowest (0.20) at +0.25 eV."]}, "run_times": {"this_property": ["Our DFT code, r²SCAN single point with density of states, 2 runs (5 atoms, 9×9×9 k-mesh, 16×16×16 k-mesh for the density of states): 53 to 55 s each on 4 vCPUs (AMD EPYC).", "Of these, the runs added for the analysis of the shells (methods run: r²SCAN) used 3.5 vCPU-minutes.", "Of these, the runs added for the analysis of the Fermi level (methods run: r²SCAN) used 3.7 vCPU-minutes.", "A calculation may also rest on runs that weren't added for it."]}}